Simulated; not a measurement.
{"fragment": "SiN(C(CH3)(NCH(CH3)2))(CH(CH3)2)", "formula": "SiC8H17N2", "face": "CoSi₂(111)", "about": "Part of a network of reactions for the thermal atomic layer deposition of CoSi2 on itself. The slab was cut from the crystal at rev-vdW-DF2's lattice (a = 5.349 Å), and is 10.7 Å thick, with its lowest 50% of atoms held and Si outermost. In rev-vdW-DF2 it had the lowest surface energy of 18 endings of 9 low-index faces that aren't polar, each in its smallest cell, at chemical potentials midway between those of the film's equilibria with its two neighbouring solids. In rev-vdW-DF2's tests of this slab with Cl, CO and an adatom, a finer k-mesh than the energies' moved an energy of adsorption by up to 0.02 eV (1.6%), a wider cell (where the site was the same) by 0.01 eV (1.2%), and more held layers by 0.09 eV (7.5%), where the percentages are of those energies' mean size.", "method": "Plane-wave PAW DFT. rev-vdW-DF2 made the structures and vibrations, from starts that learned potentials proposed, and r²SCAN+rVV10, optB88-vdW and RPBE are single points on those structures. optB88-vdW is close kin to rev-vdW-DF2, so their agreement shows little, and RPBE has no dispersion, so it binds large fragments too weakly. A star marks what is adsorbed. Each fragment is alone in its cell on a clean face, where a film that grows is crowded and rough. Energies are electronic, with no zero-point energy unless they say so. The slab is Co48Si96, with its lowest 72 atoms held, in a cell of 1.49 nm² by 30 Å, with a dipole correction. Its k-mesh is 2×2 shifted for structures and 3×3 shifted for energies, which are extrapolated from a Gaussian smearing of 0.2 eV. Each energy had a search for lower electronic states. rev-vdW-DF2's also tested for a magnet, and the other methods have spin only where it found one. Free molecules and solids were relaxed in rev-vdW-DF2 too, in cells and meshes of their own, and each method has one cutoff for them and the slab. Atoms count as bonded within 1.22 times the sum of their covalent radii plus 0.1 Å, and hollows of different stacking aren't told apart. Wavenumbers are with the slab held still, so by the reduced mass the stretch of a bond to one of its atoms is too low, by up to about half where that atom is much the lighter.", "search": "The learned potential PET-MAD relaxed 112 starts, which were made by docking it at random sites. It then tried 96 changes to the lowest. Another learned potential relaxed 144 more starts. DFT relaxed 2 of the proposed structures.", "known_errors": ["Against 9 binding energies of H, O and small molecules on Ru, Rh and Ir, derived from measurements, the mean absolute error was 0.33 eV (29% of the mean size) in rev-vdW-DF2, 0.49 (43%) in r²SCAN+rVV10, 0.33 (29%) in optB88-vdW and 0.29 (25%) in RPBE. In rev-vdW-DF2, all of them were too strong. RPBE's error is mostly that of NH₃ and two alkanes, which it binds too weakly or not at all. In rev-vdW-DF2, 7 differences between them of over 0.2 eV (0.61 on average) were 25% off, and 100% had the right sign. So rev-vdW-DF2 missed our pass mark (0.2 eV and 25%, with differences under 50% off and 85% right in sign). Trends between faces are barely tested. No measured case had a halogen, a precursor or a large ligand, or was on Mo or a compound.", "A random 75 early fragments were searched again, about three times as hard and from another seed. In rev-vdW-DF2 that found a state over 0.1 eV lower (3% of a mean formation energy) in 6 of them, by at most 0.8 eV. The larger ones among them had had about 50 to 65 starts on PET-MAD, where later ones have 112."], "first_starts_that_became_something_else_on_PET-MAD": {"[CH3][CH]([CH3])[N]1[Si]2[N]([CH]([CH3])[CH3])[C]12[CH3]*": 11, "cyclo[C(CH3)N(CH(CH3)2)SiN(CH(CH3)2)]*": 5, "cyclo[C(CH3)(NCH(CH3)2)N(CH(CH3)2)Si]*": 3, "iPr-amd* + Si*": 3, "others": 2}, "formation_energy_eV": {"reaction": "8 CH4(g) + 2 NH3(g) + SiH4(g) → SiN(C(CH3)(NCH(CH3)2))(CH(CH3)2)* + 12.5 H2(g)", "rev-vdW-DF2": 4.46, "r²SCAN+rVV10": 4.96, "optB88-vdW": 4.5, "RPBE": 7.48, "range": "3.02 eV, 56% of their mean size (0.50 eV without RPBE)", "signs": "agree"}, "in_rev-vdW-DF2": {"bonded": "N to 1 Si; Si to 3 Co and 4 Si", "bonds_to_the_slab_Å": {"N6–Si(s)": [1.9], "Si18–Co(s)": [2.39, 2.4, 2.4], "Si18–Si(s)": [2.42, 2.44, 2.44, 2.45]}, "own_bonds_Å": {"C1–C5": 1.5, "C5–N6": 1.34, "N6–C7": 1.5, "C7–C9": 1.53, "C7–C13": 1.53, "C5–N17": 1.35, "N17–Si18": 1.8, "N17–C19": 1.5, "C19–C21": 1.53, "C19–C25": 1.53}, "bader_charge_e": 0.0, "bader_charges_e": {"C1": 0.03, "C5": 1.01, "N6": -1.35, "C7": 0.29, "C9": 0.02, "C13": 0.02, "N17": -1.41, "Si18": 0.86, "C19": 0.31, "C21": 0.02, "C25": 0.02}, "work_function_eV": {"clean": 5.15, "with_it": 3.69}, "d_band_centre_of_the_bonded_atoms_when_clean_eV": -1.25, "largest_move_of_a_slab_atom_Å": 0.44, "structure_Å": "C1 0.00 0.00 4.55; H2 0.91 -0.55 4.82; H3 0.02 0.96 5.07; H4 -0.86 -0.57 4.92; C5 -0.05 0.18 3.06; N6 -0.63 -0.74 2.27; C7 -1.33 -1.94 2.82; H8 -1.59 -2.48 1.90; C9 -2.68 -1.61 3.46; H10 -3.24 -2.54 3.60; H11 -3.27 -0.96 2.79; H12 -2.61 -1.11 4.44; C13 -0.44 -2.90 3.61; H14 -0.27 -2.61 4.65; H15 -0.93 -3.89 3.62; H16 0.53 -3.02 3.11; N17 0.54 1.27 2.52; Si18 0.59 1.44 0.72; C19 1.22 2.37 3.27; H20 1.66 2.97 2.45; C21 2.42 1.92 4.11; H22 3.04 2.80 4.33; H23 2.13 1.47 5.07; H24 3.04 1.20 3.55; C25 0.24 3.30 3.98; H26 -0.24 2.86 4.86; H27 0.78 4.20 4.31; H28 -0.55 3.62 3.28; Si(s) -0.62 -0.66 0.38; Si(s) 0.59 1.44 -1.70; Co(s) -1.43 1.39 -0.55; Co(s) 1.56 -0.34 -0.56; Co(s) 1.61 3.21 -0.54; Si(s) -0.61 3.46 0.06; Si(s) 2.94 1.41 0.05"}, "run_times": ["a search for a fragment's poses with the learned potential PET-MAD (172 atoms): 1,720 s on 16 vCPUs (Intel Xeon).", "relaxations with a learned potential, and not DFT (172 atoms): 38 s on one shared H100.", "rev-vdW-DF2 relaxation of a slab, 3 runs (144 to 172 atoms): 66 to 1,350 s each on 16 vCPUs (AMD EPYC, Intel Xeon).", "rev-vdW-DF2 single point on a slab, with a search for lower electronic states, 3 runs (144 to 172 atoms): 41 to 645 s each on 16 vCPUs (AMD EPYC).", "r²SCAN+rVV10 single point on a slab, with a search for lower electronic states, 2 runs (144 to 172 atoms): 256 to 1,603 s each on 16 vCPUs (AMD EPYC, Intel Xeon).", "optB88-vdW single point on a slab, with a search for lower electronic states, 2 runs (144 to 172 atoms): 76 to 346 s each on 16 vCPUs (AMD EPYC, Intel Xeon).", "RPBE single point on a slab, with a search for lower electronic states, 2 runs (144 to 172 atoms): 65 to 217 s each on 16 vCPUs (AMD EPYC).", "rev-vdW-DF2 force constants of an adsorbate by finite differences in the DFT code, 5 runs (172 atoms): 972 to 1,755 s each on 16 vCPUs (AMD EPYC, Intel Xeon)."]}